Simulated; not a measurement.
{"material": "amorphous Sr₀.₈Ge₀.₂O₁.₂ on 4H-SiC", "family": "amorphous insulators on GaN and silicon carbide", "design": {"channel": "4H-SiC", "host": "Sr", "guest": "Ge", "share": 0.2, "nitrogen": 0}, "what": "one periodic stack of amorphous Sr₀.₈Ge₀.₂O₁.₂ and 4H-SiC(0001), with two interfaces", "formula": "Sr36C120Ge9H24O66Si120", "method": "Quenched from the melt with the learned potential PET-MAD, and partly relaxed in r²SCAN with the channel's inner planes held. The barriers use this stack's line-up, HSE06 edges for the channel, and dielectric-dependent PBE0 edges for the vibrating glass. The channel is two mirrored halves, whose backs are capped with hydrogen and face each other across a gap.", "check_against_measurements": {"summary": "Barriers for holes were compared with 18 photoemission values from three groups, mostly of simple oxides on GaN. A change of insulator within one group's values was 0.63 eV off, against 1.03 eV for predicting no change, but among the metal oxides alone it was hardly better than predicting no change. Barriers for electrons failed the same check (1.6 eV off, no better than no change), and oxynitrides, the interface's own dipole and the other properties are unchecked.", "properties": {"barrier for holes": {"bar": "missed, with an error in a change of 0.63 eV, where 0.5 was allowed and predicting no change gives 1.03", "least_change_taken_as_resolved": "0.65 eV"}}, "failed": {"barrier for electrons": "an error in a change of 1.63 eV, against a bar of 0.50 and 1.60 for predicting no change"}}, "known_limit": "Against 12 measured cases on GaN and SiC, ten of this method's conduction edges were within about 0.8 eV, as often high as low. MgO's was about 3 eV too low, and that of an oxide of Al and Ti 1.5 eV too high. So a change in the barrier for electrons between insulators was no better than predicting none.", "caveats": ["By our own rule, a cell is partly crystallised if its cations' strongest Bragg peak is over half a perfect crystal's. Glassy ones have 0.15 to 0.4 of it, and some lie between.", "The hybrid's gaps of these glasses can miss those of real films by about 2 eV either way. Silica's is 9.9 eV against a measured 8.9 (Afanas'ev and Stesmans, 2000), and MgO's barriers on GaN are 2.3 eV for holes and 0.1 for electrons, against a measured 1.2 and 2.8 (Supardan and colleagues, 2019)."], "quench_ps": 13.8, "partly_crystallised": false, "strongest_bragg_peak_of_the_cations": 0.226, "barriers_ev": {"electrons": -0.375, "holes": 1.985}, "r2scan_gap_at_one_k_point_ev": 0.9, "largest_force_left_ev_angstrom": 0.449, "structure_from_learned_potential": {"lattice_angstrom": [[9.228, 5.328, 0.0], [-9.228, 5.328, 0.0], [0.0, 0.0, 50.673]], "sites_fractional": [["Si", 0.0059, 0.4999, 0.5416], ["Si", 0.1676, 0.8343, 0.5434], ["Si", 0.9951, 0.9945, 0.5417], ["Si", 0.1717, 0.339, 0.5398], ["Si", 0.3341, 0.6672, 0.5402], ["Si", 0.3302, 0.1676, 0.5426], ["Si", 0.5023, 0.4997, 0.5405], ["Si", 0.6677, 0.8318, 0.5426], ["Si", 0.5011, 0.0026, 0.5418], ["Si", 0.667, 0.3273, 0.5385], ["Si", 0.8331, 0.6634, 0.5399], ["Si", 0.839, 0.1617, 0.5413], ["C", 0.1674, 0.6687, 0.5289], ["C", 0.3317, 0.0006, 0.5296], ["C", 0.1641, 0.1664, 0.5292], ["C", 0.3389, 0.5028, 0.5278], ["C", 0.5013, 0.8343, 0.5293], ["C", 0.5, 0.3317, 0.5284], ["C", 0.6676, 0.6654, 0.5284], ["C", 0.8319, 0.9947, 0.528], ["C", 0.6702, 0.1641, 0.5282], ["C", 0.8363, 0.4976, 0.5287], ["C", 0.0008, 0.83, 0.5292], ["C", 0.0028, 0.3343, 0.5283], ["Si", 0.1666, 0.6676, 0.4915], ["Si", 0.3325, 0.9997, 0.492], ["Si", 0.1658, 0.1663, 0.4917], ["Si", 0.3347, 0.5006, 0.4908], ["Si", 0.5005, 0.8339, 0.4917], ["Si", 0.4993, 0.3327, 0.4911], ["Si", 0.6667, 0.6669, 0.4912], ["Si", 0.8328, 0.9988, 0.4914], ["Si", 0.6672, 0.1657, 0.4911], ["Si", 0.8344, 0.4997, 0.4911], ["Si", 0.0005, 0.8329, 0.4916], ["Si", 0.0003, 0.3334, 0.4912], ["C", 0.1667, 0.5, 0.4788], ["C", 0.3333, 0.8333, 0.4788], ["C", 0.1667, 1.0, 0.4788], ["C", 0.3333, 0.3333, 0.4788], ["C", 0.5, 0.6667, 0.4788], ["C", 0.5, 0.1667, 0.4788], ["C", 0.6667, 0.5, 0.4788], ["C", 0.8333, 0.8333, 0.4788], ["C", 0.6667, 1.0, 0.4788], ["C", 0.8333, 0.3333, 0.4788], ["C", 0.0, 0.6667, 0.4788], ["C", 0.0, 0.1667, 0.4788], ["Si", 0.1667, 0.5, 0.4414], ["Si", 0.3333, 0.8333, 0.4414], ["Si", 0.1667, 1.0, 0.4414], ["Si", 0.3333, 0.3333, 0.4414], ["Si", 0.5, 0.6667, 0.4414], ["Si", 0.5, 0.1667, 0.4414], ["Si", 0.6667, 0.5, 0.4414], ["Si", 0.8333, 0.8333, 0.4414], ["Si", 0.6667, 1.0, 0.4414], ["Si", 0.8333, 0.3333, 0.4414], ["Si", 0.0, 0.6667, 0.4414], ["Si", 0.0, 0.1667, 0.4414], ["C", 0.1667, 0.6667, 0.429], ["C", 0.3333, 0.0, 0.429], ["C", 0.1667, 0.1667, 0.429], ["C", 0.3333, 0.5, 0.429], ["C", 0.5, 0.8333, 0.429], ["C", 0.5, 0.3333, 0.429], ["C", 0.6667, 0.6667, 0.429], ["C", 0.8333, 0.0, 0.429], ["C", 0.6667, 0.1667, 0.429], ["C", 0.8333, 0.5, 0.429], ["C", 0.0, 0.8333, 0.429], ["C", 0.0, 0.3333, 0.429], ["Si", 0.1667, 0.6667, 0.3917], ["Si", 0.3333, 0.0, 0.3917], ["Si", 0.1667, 0.1667, 0.3917], ["Si", 0.3333, 0.5, 0.3917], ["Si", 0.5, 0.8333, 0.3917], ["Si", 0.5, 0.3333, 0.3917], ["Si", 0.6667, 0.6667, 0.3917], ["Si", 0.8333, 0.0, 0.3917], ["Si", 0.6667, 0.1667, 0.3917], ["Si", 0.8333, 0.5, 0.3917], ["Si", 0.0, 0.8333, 0.3917], ["Si", 0.0, 0.3333, 0.3917], ["C", 1.0, 0.5, 0.3794], ["C", 0.1667, 0.8333, 0.3794], ["C", 0.0, 0.0, 0.3794], ["C", 0.1667, 0.3333, 0.3794], ["C", 0.3333, 0.6667, 0.3794], ["C", 0.3333, 0.1667, 0.3794], ["C", 0.5, 0.5, 0.3794], ["C", 0.6667, 0.8333, 0.3794], ["C", 0.5, 1.0, 0.3794], ["C", 0.6667, 0.3333, 0.3794], ["C", 0.8333, 0.6667, 0.3794], ["C", 0.8333, 0.1667, 0.3794], ["Si", 1.0, 0.5, 0.3421], ["Si", 0.1667, 0.8333, 0.3421], ["Si", 0.0, 0.0, 0.3421], ["Si", 0.1667, 0.3333, 0.3421], ["Si", 0.3333, 0.6667, 0.3421], ["Si", 0.3333, 0.1667, 0.3421], ["Si", 0.5, 0.5, 0.3421], ["Si", 0.6667, 0.8333, 0.3421], ["Si", 0.5, 1.0, 0.3421], ["Si", 0.6667, 0.3333, 0.3421], ["Si", 0.8333, 0.6667, 0.3421], ["Si", 0.8333, 0.1667, 0.3421], ["C", 0.1667, 0.6667, 0.3296], ["C", 0.3333, 0.0, 0.3296], ["C", 0.1667, 0.1667, 0.3296], ["C", 0.3333, 0.5, 0.3296], ["C", 0.5, 0.8333, 0.3296], ["C", 0.5, 0.3333, 0.3296], ["C", 0.6667, 0.6667, 0.3296], ["C", 0.8333, 0.0, 0.3296], ["C", 0.6667, 0.1667, 0.3296], ["C", 0.8333, 0.5, 0.3296], ["C", 0.0, 0.8333, 0.3296], ["C", 0.0, 0.3333, 0.3296], ["H", 0.1667, 0.6667, 0.3085], ["H", 0.3333, 0.0, 0.3085], ["H", 0.1667, 0.1667, 0.3085], ["H", 0.3333, 0.5, 0.3085], ["H", 0.5, 0.8333, 0.3085], ["H", 0.5, 0.3333, 0.3085], ["H", 0.6667, 0.6667, 0.3085], ["H", 0.8333, 0.0, 0.3085], ["H", 0.6667, 0.1667, 0.3085], ["H", 0.8333, 0.5, 0.3085], ["H", 0.0, 0.8333, 0.3085], ["H", 0.0, 0.3333, 0.3085], ["Si", 0.9999, 0.5018, 0.0105], ["Si", 0.1691, 0.8342, 0.9994], ["Si", 0.998, 0.0023, 0.9993], ["Si", 0.1623, 0.3384, 0.9985], ["Si", 0.3348, 0.6659, 0.0005], ["Si", 0.3305, 0.1651, 0.9988], ["Si", 0.4956, 0.4971, 0.9976], ["Si", 0.6642, 0.8338, 0.9996], ["Si", 0.4982, 0.0014, 0.003], ["Si", 0.6657, 0.3346, 0.9989], ["Si", 0.8386, 0.6725, 0.9973], ["Si", 0.8267, 0.1657, 0.999], ["C", 0.1694, 0.6678, 0.0131], ["C", 0.3311, 0.0005, 0.0131], ["C", 0.1652, 0.1707, 0.0114], ["C", 0.3317, 0.5, 0.0121], ["C", 0.4988, 0.8324, 0.0133], ["C", 0.4989, 0.3333, 0.0116], ["C", 0.667, 0.6668, 0.0104], ["C", 0.8298, 0.0006, 0.0119], ["C", 0.6654, 0.1694, 0.013], ["C", 0.8325, 0.5035, 0.0122], ["C", 0.0016, 0.8354, 0.0119], ["C", 0.995, 0.3313, 0.0132], ["Si", 0.1685, 0.6681, 0.0508], ["Si", 0.3325, 0.0009, 0.0499], ["Si", 0.1671, 0.1677, 0.0489], ["Si", 0.3337, 0.4996, 0.0493], ["Si", 0.5004, 0.8327, 0.0501], ["Si", 0.4992, 0.3329, 0.0489], ["Si", 0.667, 0.667, 0.0486], ["Si", 0.8323, 0.9996, 0.0493], ["Si", 0.6663, 0.1672, 0.0498], ["Si", 0.8316, 0.5008, 0.0503], ["Si", 0.0001, 0.8342, 0.0491], ["Si", 0.9992, 0.3313, 0.0506], ["C", 0.1667, 0.5, 0.062], ["C", 0.3333, 0.8333, 0.062], ["C", 0.1667, 1.0, 0.062], ["C", 0.3333, 0.3333, 0.062], ["C", 0.5, 0.6667, 0.062], ["C", 0.5, 0.1667, 0.062], ["C", 0.6667, 0.5, 0.062], ["C", 0.8333, 0.8333, 0.062], ["C", 0.6667, 1.0, 0.062], ["C", 0.8333, 0.3333, 0.062], ["C", 0.0, 0.6667, 0.062], ["C", 0.0, 0.1667, 0.062], ["Si", 0.1667, 0.5, 0.0994], ["Si", 0.3333, 0.8333, 0.0994], ["Si", 0.1667, 1.0, 0.0994], ["Si", 0.3333, 0.3333, 0.0994], ["Si", 0.5, 0.6667, 0.0994], ["Si", 0.5, 0.1667, 0.0994], ["Si", 0.6667, 0.5, 0.0994], ["Si", 0.8333, 0.8333, 0.0994], ["Si", 0.6667, 1.0, 0.0994], ["Si", 0.8333, 0.3333, 0.0994], ["Si", 0.0, 0.6667, 0.0994], ["Si", 0.0, 0.1667, 0.0994], ["C", 0.1667, 0.6667, 0.1118], ["C", 0.3333, 0.0, 0.1118], ["C", 0.1667, 0.1667, 0.1118], ["C", 0.3333, 0.5, 0.1118], ["C", 0.5, 0.8333, 0.1118], ["C", 0.5, 0.3333, 0.1118], ["C", 0.6667, 0.6667, 0.1118], ["C", 0.8333, 0.0, 0.1118], ["C", 0.6667, 0.1667, 0.1118], ["C", 0.8333, 0.5, 0.1118], ["C", 0.0, 0.8333, 0.1118], ["C", 0.0, 0.3333, 0.1118], ["Si", 0.1667, 0.6667, 0.1491], ["Si", 0.3333, 0.0, 0.1491], ["Si", 0.1667, 0.1667, 0.1491], ["Si", 0.3333, 0.5, 0.1491], ["Si", 0.5, 0.8333, 0.1491], ["Si", 0.5, 0.3333, 0.1491], ["Si", 0.6667, 0.6667, 0.1491], ["Si", 0.8333, 0.0, 0.1491], ["Si", 0.6667, 0.1667, 0.1491], ["Si", 0.8333, 0.5, 0.1491], ["Si", 0.0, 0.8333, 0.1491], ["Si", 0.0, 0.3333, 0.1491], ["C", 1.0, 0.5, 0.1614], ["C", 0.1667, 0.8333, 0.1614], ["C", 0.0, 0.0, 0.1614], ["C", 0.1667, 0.3333, 0.1614], ["C", 0.3333, 0.6667, 0.1614], ["C", 0.3333, 0.1667, 0.1614], ["C", 0.5, 0.5, 0.1614], ["C", 0.6667, 0.8333, 0.1614], ["C", 0.5, 1.0, 0.1614], ["C", 0.6667, 0.3333, 0.1614], ["C", 0.8333, 0.6667, 0.1614], ["C", 0.8333, 0.1667, 0.1614], ["Si", 1.0, 0.5, 0.1988], ["Si", 0.1667, 0.8333, 0.1988], ["Si", 0.0, 0.0, 0.1988], ["Si", 0.1667, 0.3333, 0.1988], ["Si", 0.3333, 0.6667, 0.1988], ["Si", 0.3333, 0.1667, 0.1988], ["Si", 0.5, 0.5, 0.1988], ["Si", 0.6667, 0.8333, 0.1988], ["Si", 0.5, 1.0, 0.1988], ["Si", 0.6667, 0.3333, 0.1988], ["Si", 0.8333, 0.6667, 0.1988], ["Si", 0.8333, 0.1667, 0.1988], ["C", 0.1667, 0.6667, 0.2112], ["C", 0.3333, 0.0, 0.2112], ["C", 0.1667, 0.1667, 0.2112], ["C", 0.3333, 0.5, 0.2112], ["C", 0.5, 0.8333, 0.2112], ["C", 0.5, 0.3333, 0.2112], ["C", 0.6667, 0.6667, 0.2112], ["C", 0.8333, 0.0, 0.2112], ["C", 0.6667, 0.1667, 0.2112], ["C", 0.8333, 0.5, 0.2112], ["C", 0.0, 0.8333, 0.2112], ["C", 0.0, 0.3333, 0.2112], ["H", 0.1667, 0.6667, 0.2323], ["H", 0.3333, 0.0, 0.2323], ["H", 0.1667, 0.1667, 0.2323], ["H", 0.3333, 0.5, 0.2323], ["H", 0.5, 0.8333, 0.2323], ["H", 0.5, 0.3333, 0.2323], ["H", 0.6667, 0.6667, 0.2323], ["H", 0.8333, 0.0, 0.2323], ["H", 0.6667, 0.1667, 0.2323], ["H", 0.8333, 0.5, 0.2323], ["H", 0.0, 0.8333, 0.2323], ["H", 0.0, 0.3333, 0.2323], ["O", 0.6418, 0.1076, 0.8559], ["O", 0.5092, 0.3521, 0.9096], ["Sr", 0.2656, 0.287, 0.9371], ["O", 0.2848, 0.8688, 0.6298], ["Sr", 0.9419, 0.4259, 0.9515], ["O", 0.8505, 0.6698, 0.9655], ["Sr", 0.5546, 0.4404, 0.8077], ["Sr", 0.1072, 0.3755, 0.6954], ["Sr", 0.3191, 0.5868, 0.8181], ["O", 0.9861, 0.976, 0.5731], ["Sr", 0.0833, 0.0379, 0.7348], ["Ge", 0.1274, 0.8256, 0.6109], ["O", 0.9072, 0.4663, 0.8439], ["O", 0.5164, 0.4968, 0.5742], ["O", 0.4912, 0.8982, 0.9224], ["Sr", 0.8819, 0.7278, 0.7658], ["Sr", 0.1535, 0.7168, 0.7265], ["O", 0.3405, 0.467, 0.6711], ["O", 0.2525, 0.5404, 0.7523], ["Sr", 0.5218, 0.6944, 0.751], ["O", 0.5344, 0.6479, 0.7959], ["Sr", 0.8465, 0.0269, 0.9339], ["O", 0.0824, 0.3266, 0.7929], ["O", 0.0395, 0.2537, 0.7377], ["O", 0.2904, 0.6036, 0.6204], ["O", 0.563, 0.4117, 0.6882], ["Sr", 0.5137, 0.17, 0.9386], ["O", 0.9718, 0.6719, 0.6215], ["O", 0.0209, 0.5008, 0.5745], ["O", 0.6248, 0.0881, 0.6317], ["Sr", 0.4327, 0.4516, 0.8721], ["Sr", 0.9515, 0.9371, 0.8749], ["O", 0.2878, 0.2818, 0.7646], ["O", 0.6445, 0.8364, 0.9661], ["Sr", 0.9032, 0.246, 0.8279], ["O", 0.4084, 0.8454, 0.737], ["O", 0.6937, 0.0867, 0.8011], ["O", 0.8453, 0.9277, 0.7662], ["O", 0.1958, 0.3709, 0.5719], ["Ge", 0.3807, 0.3294, 0.6768], ["O", 0.1698, 0.8366, 0.5764], ["O", 0.6846, 0.3455, 0.9673], ["O", 0.3401, 0.3733, 0.8307], ["O", 0.9822, 0.7327, 0.8645], ["O", 0.3247, 0.1804, 0.5742], ["Sr", 0.4969, 0.3305, 0.734], ["Ge", 0.5268, 0.9946, 0.7173], ["O", 0.8359, 0.6625, 0.8112], ["Sr", 0.1991, 0.9706, 0.6692], ["O", 0.4551, 0.0028, 0.6865], ["Sr", 0.1219, 0.1724, 0.6001], ["Sr", 0.3782, 0.9674, 0.776], ["Sr", 0.6354, 0.2606, 0.6638], ["O", 0.9084, 0.4251, 0.9074], ["O", 0.3216, 0.6566, 0.5724], ["Sr", 0.6994, 0.3334, 0.8796], ["Sr", 0.7487, 0.0314, 0.6643], ["O", 0.6502, 0.4441, 0.6188], ["Sr", 0.0372, 0.5251, 0.6466], ["Ge", 0.5541, 0.0564, 0.8247], ["O", 0.6793, 0.9723, 0.7122], ["Sr", 0.3868, 0.7504, 0.6631], ["O", 0.3445, 0.681, 0.9678], ["Ge", 0.4854, 0.841, 0.9541], ["Ge", 0.8568, 0.6039, 0.8422], ["O", 0.3306, 0.611, 0.8691], ["Sr", 0.8128, 0.2751, 0.6033], ["Sr", 0.8327, 0.8151, 0.6068], ["O", 0.265, 0.2041, 0.7006], ["O", 0.7272, 0.817, 0.9017], ["Sr", 0.4647, 0.5209, 0.6277], ["O", 0.0597, 0.3615, 0.6155], ["O", 0.0777, 0.0766, 0.9129], ["O", 0.0039, 0.8312, 0.7035], ["O", 0.6641, 0.819, 0.5744], ["O", 0.8558, 0.1561, 0.5724], ["O", 0.3279, 0.153, 0.9669], ["Sr", 0.7434, 0.8705, 0.8096], ["O", 0.8272, 0.177, 0.9674], ["O", 0.5002, 0.994, 0.9707], ["Sr", 0.0591, 0.8778, 0.9394], ["O", 0.4388, 0.8671, 0.8238], ["O", 0.9517, 0.0541, 0.8355], ["O", 0.6733, 0.5113, 0.8537], ["O", 0.3725, 0.2353, 0.6477], ["Sr", 0.0953, 0.5872, 0.8784], ["Sr", 0.7484, 0.679, 0.6947], ["O", 0.1444, 0.8836, 0.7612], ["O", 0.1419, 0.3566, 0.9675], ["Sr", 0.6584, 0.5935, 0.9329], ["O", 0.988, 0.9997, 0.9678], ["O", 0.6368, 0.7741, 0.645], ["O", 0.5062, 0.0173, 0.5733], ["O", 0.1701, 0.6224, 0.6861], ["O", 0.8179, 0.6412, 0.5731], ["O", 0.5707, 0.143, 0.7389], ["O", 0.4669, 0.1504, 0.8129], ["Ge", 0.6664, 0.4813, 0.5855], ["O", 0.6661, 0.5837, 0.7382], ["Sr", 0.177, 0.1576, 0.8102], ["Sr", 0.5369, 0.845, 0.8785], ["Sr", 0.5013, 0.8484, 0.6026], ["O", 0.1808, 0.8187, 0.9685], ["O", 0.8768, 0.2962, 0.6706], ["Sr", 0.4343, 0.1215, 0.6079], ["Sr", 0.7986, 0.1185, 0.7555], ["Ge", 0.1714, 0.3593, 0.762], ["Ge", 0.1764, 0.503, 0.5922], ["O", 0.4817, 0.4894, 0.9661], ["O", 0.6664, 0.3298, 0.5718], ["O", 0.0955, 0.9637, 0.624]]}, "structure_after_r2scan": {"lattice_angstrom": [[9.228, 5.328, 0.0], [-9.228, 5.328, 0.0], [0.0, 0.0, 50.673]], "sites_fractional": [["Si", 0.0044, 0.4995, 0.5411], ["Si", 0.1664, 0.8338, 0.543], ["Si", 0.9951, 0.997, 0.5415], ["Si", 0.1703, 0.3389, 0.5398], ["Si", 0.3328, 0.667, 0.54], ["Si", 0.3305, 0.1673, 0.5425], ["Si", 0.5005, 0.5002, 0.5397], ["Si", 0.6668, 0.8321, 0.5421], ["Si", 0.5002, 0.0044, 0.5418], ["Si", 0.6659, 0.3287, 0.5384], ["Si", 0.833, 0.6646, 0.5393], ["Si", 0.8353, 0.1622, 0.5413], ["C", 0.1665, 0.6684, 0.5288], ["C", 0.3309, 0.0003, 0.5296], ["C", 0.1648, 0.1673, 0.5293], ["C", 0.337, 0.5028, 0.5276], ["C", 0.5002, 0.8351, 0.5295], ["C", 0.4991, 0.3321, 0.5283], ["C", 0.6671, 0.6661, 0.5281], ["C", 0.8312, 0.9963, 0.5281], ["C", 0.6684, 0.1653, 0.5281], ["C", 0.8354, 0.4982, 0.5285], ["C", 0.0005, 0.8316, 0.5292], ["C", 0.001, 0.3333, 0.5283], ["Si", 0.1665, 0.6675, 0.4914], ["Si", 0.3324, 0.9997, 0.492], ["Si", 0.1659, 0.1665, 0.4917], ["Si", 0.3344, 0.5006, 0.4907], ["Si", 0.5003, 0.834, 0.4918], ["Si", 0.4991, 0.3326, 0.4911], ["Si", 0.6667, 0.6671, 0.491], ["Si", 0.8327, 0.9991, 0.4914], ["Si", 0.6669, 0.1659, 0.4911], ["Si", 0.8343, 0.4996, 0.491], ["Si", 0.0004, 0.8331, 0.4915], ["Si", 0.9999, 0.333, 0.4912], ["C", 0.1667, 0.5, 0.4788], ["C", 0.3333, 0.8333, 0.4788], ["C", 0.1667, 1.0, 0.4788], ["C", 0.3333, 0.3333, 0.4788], ["C", 0.5, 0.6667, 0.4788], ["C", 0.5, 0.1667, 0.4788], ["C", 0.6667, 0.5, 0.4788], ["C", 0.8333, 0.8333, 0.4788], ["C", 0.6667, 1.0, 0.4788], ["C", 0.8333, 0.3333, 0.4788], ["C", 0.0, 0.6667, 0.4788], ["C", 0.0, 0.1667, 0.4788], ["Si", 0.1667, 0.5, 0.4414], ["Si", 0.3333, 0.8333, 0.4414], ["Si", 0.1667, 1.0, 0.4414], ["Si", 0.3333, 0.3333, 0.4414], ["Si", 0.5, 0.6667, 0.4414], ["Si", 0.5, 0.1667, 0.4414], ["Si", 0.6667, 0.5, 0.4414], ["Si", 0.8333, 0.8333, 0.4414], ["Si", 0.6667, 1.0, 0.4414], ["Si", 0.8333, 0.3333, 0.4414], ["Si", 0.0, 0.6667, 0.4414], ["Si", 0.0, 0.1667, 0.4414], ["C", 0.1667, 0.6667, 0.429], ["C", 0.3333, 0.0, 0.429], ["C", 0.1667, 0.1667, 0.429], ["C", 0.3333, 0.5, 0.429], ["C", 0.5, 0.8333, 0.429], ["C", 0.5, 0.3333, 0.429], ["C", 0.6667, 0.6667, 0.429], ["C", 0.8333, 0.0, 0.429], ["C", 0.6667, 0.1667, 0.429], ["C", 0.8333, 0.5, 0.429], ["C", 0.0, 0.8333, 0.429], ["C", 0.0, 0.3333, 0.429], ["Si", 0.1667, 0.6667, 0.3917], ["Si", 0.3333, 0.0, 0.3917], ["Si", 0.1667, 0.1667, 0.3917], ["Si", 0.3333, 0.5, 0.3917], ["Si", 0.5, 0.8333, 0.3917], ["Si", 0.5, 0.3333, 0.3917], ["Si", 0.6667, 0.6667, 0.3917], ["Si", 0.8333, 0.0, 0.3917], ["Si", 0.6667, 0.1667, 0.3917], ["Si", 0.8333, 0.5, 0.3917], ["Si", 0.0, 0.8333, 0.3917], ["Si", 0.0, 0.3333, 0.3917], ["C", 1.0, 0.5, 0.3794], ["C", 0.1667, 0.8333, 0.3794], ["C", 0.0, 0.0, 0.3794], ["C", 0.1667, 0.3333, 0.3794], ["C", 0.3333, 0.6667, 0.3794], ["C", 0.3333, 0.1667, 0.3794], ["C", 0.5, 0.5, 0.3794], ["C", 0.6667, 0.8333, 0.3794], ["C", 0.5, 1.0, 0.3794], ["C", 0.6667, 0.3333, 0.3794], ["C", 0.8333, 0.6667, 0.3794], ["C", 0.8333, 0.1667, 0.3794], ["Si", 1.0, 0.5, 0.3421], ["Si", 0.1667, 0.8333, 0.3421], ["Si", 0.0, 0.0, 0.3421], ["Si", 0.1667, 0.3333, 0.3421], ["Si", 0.3333, 0.6667, 0.3421], ["Si", 0.3333, 0.1667, 0.3421], ["Si", 0.5, 0.5, 0.3421], ["Si", 0.6667, 0.8333, 0.3421], ["Si", 0.5, 1.0, 0.3421], ["Si", 0.6667, 0.3333, 0.3421], ["Si", 0.8333, 0.6667, 0.3421], ["Si", 0.8333, 0.1667, 0.3421], ["C", 0.1667, 0.6667, 0.3296], ["C", 0.3333, 0.0, 0.3296], ["C", 0.1667, 0.1667, 0.3296], ["C", 0.3333, 0.5, 0.3296], ["C", 0.5, 0.8333, 0.3296], ["C", 0.5, 0.3333, 0.3296], ["C", 0.6667, 0.6667, 0.3296], ["C", 0.8333, 0.0, 0.3296], ["C", 0.6667, 0.1667, 0.3296], ["C", 0.8333, 0.5, 0.3296], ["C", 0.0, 0.8333, 0.3296], ["C", 0.0, 0.3333, 0.3296], ["H", 0.1667, 0.6667, 0.3085], ["H", 0.3333, 0.0, 0.3085], ["H", 0.1667, 0.1667, 0.3085], ["H", 0.3333, 0.5, 0.3085], ["H", 0.5, 0.8333, 0.3085], ["H", 0.5, 0.3333, 0.3085], ["H", 0.6667, 0.6667, 0.3085], ["H", 0.8333, 0.0, 0.3085], ["H", 0.6667, 0.1667, 0.3085], ["H", 0.8333, 0.5, 0.3085], ["H", 0.0, 0.8333, 0.3085], ["H", 0.0, 0.3333, 0.3085], ["Si", 0.0001, 0.5014, 0.0103], ["Si", 0.1693, 0.8333, 0.9994], ["Si", 0.9987, 0.0019, 0.9991], ["Si", 0.1632, 0.3381, 0.9983], ["Si", 0.3348, 0.6657, 0.0003], ["Si", 0.3311, 0.1646, 0.9985], ["Si", 0.4944, 0.4956, 0.9977], ["Si", 0.6646, 0.8334, 0.9997], ["Si", 0.4985, 0.0015, 0.0028], ["Si", 0.6666, 0.3355, 0.999], ["Si", 0.8401, 0.6722, 0.998], ["Si", 0.8273, 0.166, 0.9985], ["C", 0.1695, 0.6672, 0.0131], ["C", 0.3316, 0.0003, 0.0129], ["C", 0.1658, 0.1703, 0.011], ["C", 0.3319, 0.4999, 0.0119], ["C", 0.4992, 0.8327, 0.013], ["C", 0.4989, 0.3327, 0.0114], ["C", 0.6668, 0.666, 0.0102], ["C", 0.8306, 0.0007, 0.0115], ["C", 0.6658, 0.1693, 0.0126], ["C", 0.8329, 0.5031, 0.0125], ["C", 0.0026, 0.836, 0.0119], ["C", 0.9955, 0.3311, 0.0128], ["Si", 0.1685, 0.6678, 0.0509], ["Si", 0.3324, 0.0009, 0.0497], ["Si", 0.1673, 0.1677, 0.0487], ["Si", 0.3336, 0.4995, 0.0492], ["Si", 0.5003, 0.8326, 0.05], ["Si", 0.4991, 0.3325, 0.0488], ["Si", 0.6669, 0.6669, 0.0486], ["Si", 0.8322, 0.9997, 0.0491], ["Si", 0.6663, 0.1671, 0.0496], ["Si", 0.8317, 0.5005, 0.0505], ["Si", 0.0005, 0.8345, 0.0491], ["Si", 0.9991, 0.3312, 0.0505], ["C", 0.1667, 0.5, 0.062], ["C", 0.3333, 0.8333, 0.062], ["C", 0.1667, 1.0, 0.062], ["C", 0.3333, 0.3333, 0.062], ["C", 0.5, 0.6667, 0.062], ["C", 0.5, 0.1667, 0.062], ["C", 0.6667, 0.5, 0.062], ["C", 0.8333, 0.8333, 0.062], ["C", 0.6667, 1.0, 0.062], ["C", 0.8333, 0.3333, 0.062], ["C", 0.0, 0.6667, 0.062], ["C", 0.0, 0.1667, 0.062], ["Si", 0.1667, 0.5, 0.0994], ["Si", 0.3333, 0.8333, 0.0994], ["Si", 0.1667, 1.0, 0.0994], ["Si", 0.3333, 0.3333, 0.0994], ["Si", 0.5, 0.6667, 0.0994], ["Si", 0.5, 0.1667, 0.0994], ["Si", 0.6667, 0.5, 0.0994], ["Si", 0.8333, 0.8333, 0.0994], ["Si", 0.6667, 1.0, 0.0994], ["Si", 0.8333, 0.3333, 0.0994], ["Si", 0.0, 0.6667, 0.0994], ["Si", 0.0, 0.1667, 0.0994], ["C", 0.1667, 0.6667, 0.1118], ["C", 0.3333, 0.0, 0.1118], ["C", 0.1667, 0.1667, 0.1118], ["C", 0.3333, 0.5, 0.1118], ["C", 0.5, 0.8333, 0.1118], ["C", 0.5, 0.3333, 0.1118], ["C", 0.6667, 0.6667, 0.1118], ["C", 0.8333, 0.0, 0.1118], ["C", 0.6667, 0.1667, 0.1118], ["C", 0.8333, 0.5, 0.1118], ["C", 0.0, 0.8333, 0.1118], ["C", 0.0, 0.3333, 0.1118], ["Si", 0.1667, 0.6667, 0.1491], ["Si", 0.3333, 0.0, 0.1491], ["Si", 0.1667, 0.1667, 0.1491], ["Si", 0.3333, 0.5, 0.1491], ["Si", 0.5, 0.8333, 0.1491], ["Si", 0.5, 0.3333, 0.1491], ["Si", 0.6667, 0.6667, 0.1491], ["Si", 0.8333, 0.0, 0.1491], ["Si", 0.6667, 0.1667, 0.1491], ["Si", 0.8333, 0.5, 0.1491], ["Si", 0.0, 0.8333, 0.1491], ["Si", 0.0, 0.3333, 0.1491], ["C", 1.0, 0.5, 0.1614], ["C", 0.1667, 0.8333, 0.1614], ["C", 0.0, 0.0, 0.1614], ["C", 0.1667, 0.3333, 0.1614], ["C", 0.3333, 0.6667, 0.1614], ["C", 0.3333, 0.1667, 0.1614], ["C", 0.5, 0.5, 0.1614], ["C", 0.6667, 0.8333, 0.1614], ["C", 0.5, 1.0, 0.1614], ["C", 0.6667, 0.3333, 0.1614], ["C", 0.8333, 0.6667, 0.1614], ["C", 0.8333, 0.1667, 0.1614], ["Si", 1.0, 0.5, 0.1988], ["Si", 0.1667, 0.8333, 0.1988], ["Si", 0.0, 0.0, 0.1988], ["Si", 0.1667, 0.3333, 0.1988], ["Si", 0.3333, 0.6667, 0.1988], ["Si", 0.3333, 0.1667, 0.1988], ["Si", 0.5, 0.5, 0.1988], ["Si", 0.6667, 0.8333, 0.1988], ["Si", 0.5, 1.0, 0.1988], ["Si", 0.6667, 0.3333, 0.1988], ["Si", 0.8333, 0.6667, 0.1988], ["Si", 0.8333, 0.1667, 0.1988], ["C", 0.1667, 0.6667, 0.2112], ["C", 0.3333, 0.0, 0.2112], ["C", 0.1667, 0.1667, 0.2112], ["C", 0.3333, 0.5, 0.2112], ["C", 0.5, 0.8333, 0.2112], ["C", 0.5, 0.3333, 0.2112], ["C", 0.6667, 0.6667, 0.2112], ["C", 0.8333, 0.0, 0.2112], ["C", 0.6667, 0.1667, 0.2112], ["C", 0.8333, 0.5, 0.2112], ["C", 0.0, 0.8333, 0.2112], ["C", 0.0, 0.3333, 0.2112], ["H", 0.1667, 0.6667, 0.2323], ["H", 0.3333, 0.0, 0.2323], ["H", 0.1667, 0.1667, 0.2323], ["H", 0.3333, 0.5, 0.2323], ["H", 0.5, 0.8333, 0.2323], ["H", 0.5, 0.3333, 0.2323], ["H", 0.6667, 0.6667, 0.2323], ["H", 0.8333, 0.0, 0.2323], ["H", 0.6667, 0.1667, 0.2323], ["H", 0.8333, 0.5, 0.2323], ["H", 0.0, 0.8333, 0.2323], ["H", 0.0, 0.3333, 0.2323], ["O", 0.6609, 0.1337, 0.8528], ["O", 0.5316, 0.3647, 0.9087], ["Sr", 0.2617, 0.2822, 0.9367], ["O", 0.2994, 0.8951, 0.6282], ["Sr", 0.9524, 0.4376, 0.9528], ["O", 0.8572, 0.6707, 0.9661], ["Sr", 0.5946, 0.4511, 0.8096], ["Sr", 0.1502, 0.4079, 0.7028], ["Sr", 0.3608, 0.6031, 0.8185], ["O", 0.9861, 0.9842, 0.573], ["Sr", 0.052, 0.0377, 0.7326], ["Ge", 0.1327, 0.8234, 0.6105], ["O", 0.9476, 0.4787, 0.8467], ["O", 0.5128, 0.4986, 0.5733], ["O", 0.5006, 0.9032, 0.9224], ["Sr", 0.8523, 0.7249, 0.7645], ["Sr", 0.1442, 0.7672, 0.7169], ["O", 0.3779, 0.5008, 0.6726], ["O", 0.2985, 0.5051, 0.7467], ["Sr", 0.5383, 0.7164, 0.7491], ["O", 0.5823, 0.6595, 0.794], ["Sr", 0.8444, 0.0201, 0.9345], ["O", 0.1504, 0.3741, 0.7976], ["O", 0.0326, 0.2578, 0.7448], ["O", 0.2832, 0.6106, 0.6205], ["O", 0.5568, 0.3857, 0.6846], ["Sr", 0.5205, 0.1747, 0.9389], ["O", 0.994, 0.6609, 0.6224], ["O", 0.0178, 0.4989, 0.5741], ["O", 0.645, 0.1054, 0.6366], ["Sr", 0.5061, 0.5213, 0.8744], ["Sr", 0.9497, 0.9295, 0.8726], ["O", 0.2703, 0.2355, 0.7673], ["O", 0.6454, 0.8353, 0.9659], ["Sr", 0.9326, 0.2712, 0.8252], ["O", 0.3993, 0.8534, 0.741], ["O", 0.7205, 0.1395, 0.7974], ["O", 0.8037, 0.929, 0.7594], ["O", 0.192, 0.37, 0.572], ["Ge", 0.3798, 0.3374, 0.6739], ["O", 0.1651, 0.8318, 0.5759], ["O", 0.6875, 0.3516, 0.9672], ["O", 0.394, 0.4074, 0.8351], ["O", 0.0319, 0.7635, 0.8579], ["O", 0.3286, 0.1786, 0.5744], ["Sr", 0.4735, 0.3471, 0.7319], ["Ge", 0.4859, 0.9915, 0.7176], ["O", 0.8714, 0.6275, 0.806], ["Sr", 0.1848, 0.9931, 0.6653], ["O", 0.3709, 0.9724, 0.6913], ["Sr", 0.1343, 0.1747, 0.6006], ["Sr", 0.3439, 0.9876, 0.7739], ["Sr", 0.6578, 0.2318, 0.6763], ["O", 0.9351, 0.4669, 0.909], ["O", 0.3205, 0.6553, 0.5724], ["Sr", 0.7307, 0.3575, 0.88], ["Sr", 0.7917, 0.0394, 0.6617], ["O", 0.6481, 0.4618, 0.6181], ["Sr", 0.048, 0.5113, 0.6493], ["Ge", 0.5763, 0.0825, 0.8212], ["O", 0.6401, 0.9972, 0.7033], ["Sr", 0.3976, 0.7779, 0.6621], ["O", 0.3454, 0.6804, 0.9672], ["Ge", 0.4871, 0.8419, 0.9542], ["Ge", 0.9025, 0.6158, 0.8393], ["O", 0.3631, 0.6462, 0.8675], ["Sr", 0.8191, 0.291, 0.6031], ["Sr", 0.8307, 0.8149, 0.6051], ["O", 0.2543, 0.2248, 0.6986], ["O", 0.7192, 0.8033, 0.898], ["Sr", 0.4576, 0.529, 0.6253], ["O", 0.0604, 0.3584, 0.6155], ["O", 0.0685, 0.0664, 0.9117], ["O", 0.9823, 0.8538, 0.6963], ["O", 0.6612, 0.8178, 0.574], ["O", 0.8402, 0.156, 0.5727], ["O", 0.3289, 0.1525, 0.9663], ["Sr", 0.7432, 0.9085, 0.8055], ["O", 0.8282, 0.1789, 0.9666], ["O", 0.501, 0.9946, 0.9703], ["Sr", 0.0597, 0.8735, 0.9397], ["O", 0.4899, 0.8914, 0.8186], ["O", 0.9633, 0.0643, 0.8332], ["O", 0.7247, 0.5428, 0.8532], ["O", 0.3352, 0.2482, 0.6432], ["Sr", 0.1298, 0.6165, 0.8797], ["Sr", 0.725, 0.6664, 0.6857], ["O", 0.1112, 0.8794, 0.7562], ["O", 0.1434, 0.3543, 0.9671], ["Sr", 0.6634, 0.5846, 0.9359], ["O", 0.9893, 0.998, 0.9674], ["O", 0.6452, 0.7819, 0.6446], ["O", 0.5045, 0.022, 0.5735], ["O", 0.1865, 0.6322, 0.6866], ["O", 0.8181, 0.6428, 0.5726], ["O", 0.5447, 0.1545, 0.7358], ["O", 0.4647, 0.1546, 0.8122], ["Ge", 0.6635, 0.4867, 0.5847], ["O", 0.6624, 0.5952, 0.7318], ["Sr", 0.2193, 0.1877, 0.8172], ["Sr", 0.5561, 0.876, 0.8775], ["Sr", 0.5014, 0.8525, 0.6011], ["O", 0.1811, 0.815, 0.9685], ["O", 0.9066, 0.2935, 0.6788], ["Sr", 0.4554, 0.1445, 0.6086], ["Sr", 0.778, 0.1348, 0.7492], ["Ge", 0.1894, 0.3486, 0.7649], ["Ge", 0.1721, 0.5039, 0.5919], ["O", 0.4774, 0.4839, 0.9661], ["O", 0.6648, 0.3339, 0.5719], ["O", 0.0778, 0.9484, 0.6225]]}, "definitions": "The barrier for holes is the channel's valence edge less the insulator's, and that for electrons is the insulator's conduction edge less the channel's. By our own rule, the glass's valence edge passes over one filled level for every 20 anions, which in oxides usually puts it 0.2 to 0.7 eV under the highest, and with nitrogen can put it further. Its conduction edge passes over up to as many empty levels that are spread over fewer than ten atoms.", "run_times": ["r²SCAN and HSE06 on the channel's crystal (8 atoms): 8 s on 16 vCPUs (Intel Xeon).", "melt, quench and vibrations of the glass with PET-MAD, 6 runs (99 atoms): 1,596 to 2,831 s each on 4 vCPUs (AMD EPYC, Intel Xeon).", "r²SCAN relaxation of the glass in the DFT code, 6 runs (99 atoms): 202 to 524 s each on 16 vCPUs (AMD EPYC, Intel Xeon).", "levels of the glass in the DFT code, once with HSE06 and twice with dielectric-dependent PBE0, 6 runs (99 atoms): 250 to 460 s each on 16 vCPUs (AMD EPYC, Intel Xeon).", "melt and quench of the insulator on the channel with PET-MAD, 10 runs (279 atoms): 861 to 2,237 s each on 16 vCPUs (AMD EPYC, Intel Xeon).", "r²SCAN relaxation of the stack in the DFT code, 10 runs (375 atoms): 296 to 822 s each on 16 vCPUs (AMD EPYC, Intel Xeon)."]}